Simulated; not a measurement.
{"material": "P-3m1 Pr₂O₃(0001) on Cmcm BaCu₄S₃(010)", "family": "junctions of semiconductors and insulators", "design": {"substrate": "BaCu4S3", "film": "Pr2O3", "fit": 1}, "method": "One abrupt interface between two stoichiometric slabs in vacuum, at 0 K, with the film strained to the substrate. Indices are on the axes of each space group's standard setting. Each crystal was relaxed beforehand in r²SCAN+rVV10 in VASP. The learned potential PET-MAD ranked its faces and endings, and with D3 chose the arrangement, and but for magnetic metals and some other magnets set the film's thinning and inner displacements and each slab's far face, which DFT holds as they are. r²SCAN+rVV10 in our DFT code (PAW, 480 eV, dipole correction) relaxed up to 6 Å on each side of the interface, and the same atoms of each slab alone, for up to three pairs of endings. The values are those of the pair with the highest work of separation less the cost of its two cuts, which is the potential's less what the bare slabs gain in DFT. Band edges are those of the unstrained bulk crystals in HSE06, plus any spin–orbit shift from r²SCAN in VASP, lined up by the atoms' potentials in each slab's middle, and followed to the interface along any field there.", "check_against_measurements": {"summary": "The valence offsets were compared with published measurements on 103 pairs, whatever face was measured, and the conduction offsets on 40, many of them derived from measured gaps. They were 0.91 and 0.93 eV off (root mean square). Half of the valence offsets were within 0.38 eV, but 19 missed by over 1 eV, and the worst by 3.9 eV. Sorted afterwards, those with a face that is said to be made neutral by a partly filled plane, or with a warning of a field, did no better than predicting no change, and those with a gap of over 6 eV were about 1.2 eV off. The work and the dipole are unchecked. About a fifth of the library was added after this comparison: most of its magnets, ordered alloys and semimetals, every crystal of over 24 atoms, and those with Pr, Nd or a noble gas.", "properties": {"valence offset": {"bar": "missed, with a mean error in a change of 0.92 eV, against a bar of 0.35 and 1.76 for predicting no change", "least_change_taken_as_resolved": "0.95 eV"}, "conduction offset": {"bar": "missed, with a mean error in a change of 0.70 eV, against a bar of 0.35 and 1.42 for predicting no change", "least_change_taken_as_resolved": "0.95 eV"}}}, "known_limit": "Our DFT code often warns that a k-mesh, which is shifted off Γ, lacks the crystal's symmetry. For 107 bulk crystals with that warning, the HSE06 gaps were within 0.1 eV of VASP's. Its effect on the slabs is untested.", "warnings": ["The 4f electrons of Pr are held in the core, as for a trivalent atom, by pslibrary's PAW files with an added f projector that was set by agreement with VASP.", "In real Pr₂O₃, 4f levels can lie inside this gap, which may then be narrower by over 1 eV, with a higher valence edge, and neither code has them.", "Nothing tests how far the two crystals would react in time, or whether this interface could be grown. Other faces, endings or oxygen contents can give very different values."], "caution": "Some of these results are doubtful; see the notes after them.", "substrate": {"formula": "BaCu4S3", "space_group": "Cmcm", "lattice_lengths_A": [3.927, 14.27, 10.082], "face": "(010)", "cells_in_the_ending": 1, "outer_planes_before_relaxing": "Ba, S₂ at 1.5 Å, Cu₂ at 2.3 Å, S at 2.8 Å (the cut goes through a plane of Ba₂, and leaves it partly filled, with Ba)", "on_the_relaxed_bare_face": "each element's outermost atom lies at a depth of 0.0 Å for Ba, 0.5 Å for S and 1.2 Å for Cu", "hse06_gap_eV": 0.87, "r2scan_rvv10_gap_without_spin_orbit_coupling_eV": 0.17, "spin_orbit_coupling_included": true, "bare_ionisation_energy_eV": 3.28, "bare_electron_affinity_eV": 2.42}, "film": {"formula": "Pr2O3", "space_group": "P-3m1", "lattice_lengths_A": [3.882, 3.882, 6.031], "face": "(0001)", "cells_in_the_ending": 1, "outer_planes_before_relaxing": "O, Pr at 0.6 Å, O at 2.1 Å", "on_the_relaxed_bare_face": "each element's outermost atom lies at a depth of 0.0 Å for O and 0.6 Å for Pr", "note": "The lattice lengths are the unstrained crystal's, and the bare levels the strained film's.", "hse06_gap_eV": 5.2, "r2scan_rvv10_gap_without_spin_orbit_coupling_eV": 4.14, "spin_orbit_coupling_included": true, "bare_ionisation_energy_eV": 6.57, "bare_electron_affinity_eV": 1.38}, "fit": "6 cells of Pr₂O₃(0001) on 2 of BaCu₄S₃(010), with [11-20] along [100], in 79.2 Å² and 218 atoms; the film is strained by +1.2% and +0.0% in the plane and −0.6% along its normal", "values": {"valence_offset_eV": -2.88, "conduction_offset_eV": 1.45, "work_of_separation_J_per_m2": 0.52, "shortest_distance_across_A": 2.8, "interface_dipole_eV": 0.41, "alignment": "straddling (type I), with the lower conduction edge in BaCu₄S₃ and the higher valence edge in BaCu₄S₃"}, "standard_errors": {}, "definitions": {"valence_offset_eV": "The film's valence edge less the substrate's.", "conduction_offset_eV": "The film's conduction edge less the substrate's.", "work_of_separation_J_per_m2": "The energy to part the interface into two relaxed slabs, with the film still strained.", "shortest_distance_across_A": "The shortest distance between an atom of the substrate and one of the film.", "interface_dipole_eV": "How far joining raises the film's levels against the substrate's, from where a common vacuum level puts them."}, "search": ["the learned potential PET-MAD, with D3's dispersion, relaxed 32 placings, and has a work of separation of 0.61 J/m² for this one", "BaCu₄S₃ ends, before relaxing and in one cell of its face, in Ba, S₂ at 1.5 Å, Cu₂ at 2.3 Å, S at 2.8 Å (the cut goes through a plane of Ba₂, and leaves it partly filled, with Ba)", "Pr₂O₃ ends, before relaxing and in one cell of its face, in O, Pr at 0.6 Å, O at 2.1 Å", "the potential has no spin, and was given La in place of Pr"], "other_endings": [], "bonding": "shortest distance across 2.80 Å (O–Ba, the film's atom first); contacts within 1.17 times their covalent radii and 0.7 Å of both atoms' shortest: O–Ba 5.1 per nm² at 2.80–2.91 Å, Pr–S 5.1 per nm² at 3.35–3.45 Å, Pr–Ba 1.3 per nm² at 3.50 Å, Pr–Cu 2.5 per nm² at 3.90 Å", "structure": {"cell_A": [[3.927, 0.0, 0.0], [0.0, 20.164, 0.0], [0.0, 0.0, 60.48]], "symbols": "Ba S S Cu Cu S Cu Cu Cu Cu S Cu Cu S S Ba Ba S S Cu Cu S Cu Cu Cu Cu S Cu Cu S S Ba Ba S S Cu Cu S Cu Cu Cu Cu S Cu Cu S S Ba Ba S S Cu Cu S Cu Cu Cu Cu S Cu Cu S S Ba Ba S S Cu Cu S Cu Cu Cu Cu S Cu Cu S S Ba Ba S S Cu Cu S Cu Cu Cu Cu S Cu Cu S S Ba Ba S S Cu Cu S Cu Cu Cu Cu S Cu Cu S S Ba Ba S S Cu Cu S Cu Cu Cu Cu S Cu Cu S S Ba O Pr O Pr O O Pr O Pr O O Pr O Pr O O Pr O Pr O O Pr O Pr O O Pr O Pr O O Pr O Pr O O Pr O Pr O O Pr O Pr O O Pr O Pr O O Pr O Pr O O Pr O Pr O O Pr O Pr O O Pr O Pr O O Pr O Pr O O Pr O Pr O O Pr O Pr O O Pr O Pr O", "substrate_atoms": 128, "positions_from_the_learned_potential_A": [[1.96, 7.56, 7.43], [3.92, 9.79, 7.92], [3.92, 5.33, 7.92], [1.96, 0.53, 8.67], [1.96, 4.51, 8.67], [1.96, 2.52, 9.7], [3.93, 6.29, 10.0], [0.01, 8.84, 10.0], [3.92, 3.77, 10.19], [3.92, 1.28, 10.19], [1.96, 7.56, 10.77], [1.96, 9.84, 11.42], [1.96, 5.28, 11.41], [0.0, 0.51, 12.3], [0.0, 4.53, 12.3], [0.0, 7.56, 13.67], [1.96, 2.52, 13.76], [1.96, 9.57, 15.14], [1.96, 5.55, 15.14], [0.0, 0.22, 15.96], [0.0, 4.82, 15.96], [0.0, 2.52, 16.46], [1.96, 6.32, 17.26], [1.96, 8.8, 17.26], [1.96, 3.76, 17.31], [1.96, 1.28, 17.31], [0.0, 7.56, 18.11], [3.93, 9.86, 18.61], [3.93, 5.26, 18.61], [1.96, 0.51, 19.43], [1.96, 4.53, 19.43], [1.96, 7.56, 20.8], [3.93, 2.52, 20.9], [0.0, 9.57, 22.27], [0.0, 5.55, 22.27], [1.96, 0.22, 23.09], [1.96, 4.82, 23.09], [1.96, 2.52, 23.59], [3.93, 6.32, 24.4], [3.93, 8.8, 24.4], [0.0, 3.76, 24.44], [0.0, 1.28, 24.44], [1.96, 7.56, 25.25], [1.96, 9.86, 25.75], [1.96, 5.26, 25.75], [3.93, 0.51, 26.57], [3.93, 4.53, 26.57], [0.0, 7.56, 27.94], [1.96, 2.52, 28.03], [1.96, 9.57, 29.41], [1.96, 5.55, 29.41], [0.0, 0.25, 30.26], [3.92, 4.79, 30.27], [0.0, 2.53, 30.94], [1.87, 6.33, 31.51], [1.88, 8.87, 31.54], [1.96, 3.81, 31.73], [1.97, 1.29, 31.67], [3.85, 7.55, 31.89], [3.85, 9.44, 33.08], [3.85, 5.65, 33.07], [2.02, 0.23, 33.7], [1.88, 4.84, 33.78], [3.87, 2.51, 34.32], [1.96, 17.65, 7.43], [3.92, 19.87, 7.92], [3.92, 15.42, 7.92], [1.96, 10.61, 8.67], [1.96, 14.59, 8.67], [1.96, 12.6, 9.7], [3.93, 16.37, 10.0], [0.01, 18.92, 10.0], [3.92, 13.85, 10.19], [3.92, 11.36, 10.19], [1.96, 17.64, 10.77], [1.96, 19.92, 11.42], [1.96, 15.36, 11.41], [0.0, 10.59, 12.3], [0.0, 14.61, 12.3], [0.0, 17.64, 13.67], [1.96, 12.6, 13.76], [1.96, 19.65, 15.14], [1.96, 15.64, 15.14], [0.0, 10.3, 15.96], [0.0, 14.9, 15.96], [0.0, 12.6, 16.46], [1.96, 16.4, 17.26], [1.96, 18.89, 17.26], [1.96, 13.84, 17.31], [1.96, 11.36, 17.31], [0.0, 17.64, 18.11], [3.93, 19.94, 18.61], [3.93, 15.35, 18.61], [1.96, 10.59, 19.43], [1.96, 14.61, 19.43], [1.96, 17.64, 20.8], [3.93, 12.6, 20.9], [0.0, 19.65, 22.27], [0.0, 15.64, 22.27], [1.96, 10.3, 23.09], [1.96, 14.9, 23.09], [1.96, 12.6, 23.59], [3.93, 16.4, 24.4], [3.93, 18.89, 24.4], [0.0, 13.84, 24.44], [0.0, 11.36, 24.44], [1.96, 17.64, 25.25], [1.96, 19.94, 25.75], [1.96, 15.35, 25.75], [3.93, 10.59, 26.57], [3.93, 14.61, 26.57], [0.0, 17.64, 27.94], [1.96, 12.6, 28.03], [1.96, 19.65, 29.41], [1.96, 15.64, 29.41], [3.92, 10.35, 30.24], [0.01, 14.88, 30.27], [3.91, 12.62, 30.93], [2.03, 16.41, 31.51], [2.02, 18.92, 31.53], [1.97, 13.91, 31.74], [1.96, 11.4, 31.65], [0.06, 17.63, 31.92], [0.05, 19.56, 33.05], [0.07, 15.71, 33.08], [1.89, 10.3, 33.67], [2.03, 14.9, 33.8], [0.04, 12.57, 34.32], [2.89, 6.19, 53.05], [0.93, 7.3, 52.4], [2.89, 8.45, 50.86], [2.89, 6.22, 49.36], [0.93, 7.33, 48.68], [2.89, 6.23, 46.89], [0.93, 7.33, 46.25], [2.89, 8.46, 44.77], [2.89, 6.23, 43.3], [0.93, 7.34, 42.66], [2.92, 6.28, 40.85], [0.97, 7.35, 40.1], [2.77, 8.6, 38.6], [2.78, 6.16, 36.82], [0.83, 7.36, 36.47], [0.93, 2.83, 53.05], [2.89, 3.94, 52.4], [0.93, 5.09, 50.86], [0.93, 2.86, 49.36], [2.89, 3.97, 48.68], [0.93, 2.87, 46.89], [2.89, 3.97, 46.25], [0.93, 5.1, 44.77], [0.93, 2.87, 43.3], [2.89, 3.98, 42.66], [0.95, 2.89, 40.77], [2.91, 4.06, 40.27], [1.11, 5.15, 38.66], [1.05, 2.86, 37.64], [3.02, 3.77, 36.61], [2.89, 19.64, 53.05], [0.93, 0.58, 52.4], [2.89, 1.73, 50.86], [2.89, 19.66, 49.36], [0.93, 0.61, 48.68], [2.89, 19.67, 46.89], [0.93, 0.61, 46.25], [2.89, 1.74, 44.77], [2.89, 19.67, 43.3], [0.93, 0.62, 42.66], [2.9, 19.62, 40.89], [0.93, 0.53, 40.21], [2.87, 1.62, 38.76], [2.79, 19.73, 36.99], [0.8, 0.86, 36.48], [0.93, 16.28, 53.05], [2.89, 17.39, 52.4], [0.93, 18.53, 50.86], [0.93, 16.3, 49.36], [2.89, 17.41, 48.68], [0.93, 16.31, 46.89], [2.89, 17.42, 46.25], [0.93, 18.54, 44.77], [0.93, 16.31, 43.3], [2.89, 17.42, 42.66], [0.9, 16.35, 40.85], [2.86, 17.43, 40.1], [1.03, 18.66, 38.61], [1.01, 16.26, 36.85], [2.97, 17.44, 36.47], [2.89, 12.92, 53.05], [0.93, 14.02, 52.4], [2.89, 15.17, 50.86], [2.89, 12.94, 49.36], [0.93, 14.05, 48.68], [2.89, 12.95, 46.89], [0.93, 14.05, 46.25], [2.89, 15.18, 44.77], [2.89, 12.95, 43.3], [0.93, 14.06, 42.66], [2.87, 12.97, 40.78], [0.91, 14.13, 40.27], [2.73, 15.24, 38.66], [2.77, 12.96, 37.62], [0.8, 13.87, 36.61], [0.93, 9.55, 53.05], [2.89, 10.66, 52.4], [0.93, 11.81, 50.86], [0.93, 9.58, 49.36], [2.89, 10.69, 48.68], [0.93, 9.59, 46.89], [2.89, 10.69, 46.25], [0.93, 11.82, 44.77], [0.93, 9.59, 43.3], [2.89, 10.7, 42.66], [0.92, 9.54, 40.89], [2.89, 10.62, 40.21], [0.95, 11.72, 38.76], [1.02, 9.64, 37.01], [3.01, 10.95, 36.48]], "relaxed_positions_A": [[1.96, 7.56, 7.43], [3.92, 9.79, 7.92], [3.92, 5.33, 7.92], [1.96, 0.53, 8.67], [1.96, 4.51, 8.67], [1.96, 2.52, 9.7], [3.93, 6.29, 10.0], [0.01, 8.84, 10.0], [3.92, 3.77, 10.19], [3.92, 1.28, 10.19], [1.96, 7.56, 10.77], [1.96, 9.84, 11.42], [1.96, 5.28, 11.41], [0.0, 0.51, 12.3], [0.0, 4.53, 12.3], [0.0, 7.56, 13.67], [1.96, 2.52, 13.76], [1.96, 9.57, 15.14], [1.96, 5.55, 15.14], [0.0, 0.22, 15.96], [0.0, 4.82, 15.96], [0.0, 2.52, 16.46], [1.96, 6.32, 17.26], [1.96, 8.8, 17.26], [1.96, 3.76, 17.31], [1.96, 1.28, 17.31], [0.0, 7.56, 18.11], [3.93, 9.86, 18.61], [3.93, 5.26, 18.61], [1.96, 0.51, 19.43], [1.96, 4.53, 19.43], [1.96, 7.56, 20.8], [3.93, 2.52, 20.9], [0.0, 9.57, 22.27], [0.0, 5.55, 22.27], [1.96, 0.22, 23.09], [1.96, 4.82, 23.09], [1.96, 2.52, 23.59], [3.93, 6.32, 24.4], [3.93, 8.8, 24.4], [0.0, 3.76, 24.44], [0.0, 1.28, 24.44], [1.96, 7.56, 25.25], [1.96, 9.86, 25.75], [1.96, 5.26, 25.75], [3.93, 0.51, 26.57], [3.93, 4.53, 26.57], [0.0, 7.56, 27.94], [1.96, 2.52, 28.03], [1.96, 9.57, 29.41], [1.96, 5.55, 29.41], [0.01, 0.25, 30.27], [3.92, 4.8, 30.29], [0.01, 2.54, 30.99], [1.87, 6.34, 31.5], [1.87, 8.87, 31.53], [1.97, 3.85, 31.75], [1.98, 1.3, 31.69], [3.84, 7.54, 31.95], [3.84, 9.43, 33.11], [3.85, 5.64, 33.1], [2.03, 0.21, 33.74], [1.89, 4.84, 33.86], [3.89, 2.5, 34.32], [1.96, 17.65, 7.43], [3.92, 19.87, 7.92], [3.92, 15.42, 7.92], [1.96, 10.61, 8.67], [1.96, 14.59, 8.67], [1.96, 12.6, 9.7], [3.93, 16.37, 10.0], [0.01, 18.92, 10.0], [3.92, 13.85, 10.19], [3.92, 11.36, 10.19], [1.96, 17.64, 10.77], [1.96, 19.92, 11.42], [1.96, 15.36, 11.41], [0.0, 10.59, 12.3], [0.0, 14.61, 12.3], [0.0, 17.64, 13.67], [1.96, 12.6, 13.76], [1.96, 19.65, 15.14], [1.96, 15.64, 15.14], [0.0, 10.3, 15.96], [0.0, 14.9, 15.96], [0.0, 12.6, 16.46], [1.96, 16.4, 17.26], [1.96, 18.89, 17.26], [1.96, 13.84, 17.31], [1.96, 11.36, 17.31], [0.0, 17.64, 18.11], [3.93, 19.94, 18.61], [3.93, 15.35, 18.61], [1.96, 10.59, 19.43], [1.96, 14.61, 19.43], [1.96, 17.64, 20.8], [3.93, 12.6, 20.9], [0.0, 19.65, 22.27], [0.0, 15.64, 22.27], [1.96, 10.3, 23.09], [1.96, 14.9, 23.09], [1.96, 12.6, 23.59], [3.93, 16.4, 24.4], [3.93, 18.89, 24.4], [0.0, 13.84, 24.44], [0.0, 11.36, 24.44], [1.96, 17.64, 25.25], [1.96, 19.94, 25.75], [1.96, 15.35, 25.75], [3.93, 10.59, 26.57], [3.93, 14.61, 26.57], [0.0, 17.64, 27.94], [1.96, 12.6, 28.03], [1.96, 19.65, 29.41], [1.96, 15.64, 29.41], [3.92, 10.34, 30.26], [0.01, 14.89, 30.29], [3.91, 12.62, 30.98], [2.04, 16.42, 31.5], [2.04, 18.94, 31.53], [1.96, 13.93, 31.76], [1.95, 11.39, 31.67], [0.07, 17.63, 31.97], [0.07, 19.54, 33.09], [0.06, 15.7, 33.1], [1.88, 10.28, 33.72], [2.02, 14.91, 33.87], [0.02, 12.56, 34.31], [2.9, 6.2, 52.96], [0.93, 7.31, 52.32], [2.9, 8.46, 50.77], [2.89, 6.23, 49.27], [0.93, 7.34, 48.59], [2.89, 6.23, 46.8], [0.93, 7.34, 46.16], [2.89, 8.47, 44.69], [2.89, 6.23, 43.21], [0.93, 7.34, 42.57], [2.92, 6.28, 40.8], [0.97, 7.36, 40.05], [2.8, 8.6, 38.63], [2.79, 6.14, 36.82], [0.84, 7.36, 36.54], [0.93, 2.84, 52.96], [2.89, 3.95, 52.32], [0.93, 5.1, 50.77], [0.93, 2.87, 49.27], [2.89, 3.98, 48.59], [0.93, 2.87, 46.8], [2.89, 3.98, 46.16], [0.93, 5.1, 44.69], [0.93, 2.87, 43.21], [2.89, 3.98, 42.57], [0.95, 2.89, 40.71], [2.91, 4.07, 40.22], [1.1, 5.15, 38.66], [1.05, 2.87, 37.63], [3.01, 3.79, 36.66], [2.9, 19.64, 52.96], [0.93, 0.59, 52.32], [2.9, 1.74, 50.77], [2.89, 19.67, 49.27], [0.93, 0.61, 48.59], [2.89, 19.67, 46.8], [0.93, 0.62, 46.16], [2.89, 1.74, 44.69], [2.89, 19.68, 43.21], [0.93, 0.62, 42.57], [2.89, 19.63, 40.84], [0.93, 0.53, 40.17], [2.87, 1.63, 38.76], [2.77, 19.74, 37.0], [0.8, 0.83, 36.52], [0.93, 16.28, 52.96], [2.89, 17.39, 52.32], [0.93, 18.54, 50.77], [0.93, 16.31, 49.27], [2.89, 17.42, 48.59], [0.93, 16.31, 46.8], [2.89, 17.42, 46.16], [0.93, 18.55, 44.69], [0.93, 16.32, 43.21], [2.89, 17.42, 42.57], [0.9, 16.36, 40.8], [2.86, 17.44, 40.05], [1.01, 18.66, 38.63], [1.01, 16.24, 36.84], [2.97, 17.44, 36.54], [2.9, 12.92, 52.96], [0.93, 14.03, 52.32], [2.9, 15.18, 50.77], [2.89, 12.95, 49.27], [0.93, 14.06, 48.59], [2.89, 12.95, 46.8], [0.93, 14.06, 46.16], [2.89, 15.19, 44.69], [2.89, 12.96, 43.21], [0.93, 14.06, 42.57], [2.87, 12.98, 40.72], [0.91, 14.14, 40.22], [2.74, 15.23, 38.66], [2.77, 12.96, 37.61], [0.81, 13.88, 36.65], [0.93, 9.56, 52.96], [2.89, 10.67, 52.32], [0.93, 11.82, 50.77], [0.93, 9.59, 49.27], [2.89, 10.7, 48.59], [0.93, 9.59, 46.8], [2.89, 10.7, 46.16], [0.93, 11.83, 44.69], [0.93, 9.6, 43.21], [2.89, 10.7, 42.57], [0.93, 9.55, 40.84], [2.89, 10.62, 40.17], [0.95, 11.73, 38.76], [1.05, 9.65, 37.01], [3.02, 10.91, 36.52]], "largest_force_eV_per_A": 0.069}, "notes_on_the_results": {"warnings": ["BaCu₄S₃'s bare levels, and so the dipole, are those of its partly filled plane, and may be far from a real surface's. So may the line-up, where the crystals hardly bond.", "The calculated cell of BaCu₄S₃ differs in shape from its measured one by over 5%, so the fit and the strains may not be the real crystal's."]}, "run_times": ["structure search with the learned potential PET-MAD and D3 (218 atoms): 319 s on 16 vCPUs (AMD EPYC).", "r²SCAN+rVV10 potentials and edges of a bulk crystal in our DFT code, 2 runs (5 to 16 atoms): 7 to 10 s each on 16 vCPUs (AMD EPYC, Intel Xeon).", "HSE06 band edges of a bulk crystal in our DFT code (16 atoms): 11 s on 16 vCPUs (AMD EPYC).", "HSE06 band edges of a bulk crystal in our DFT code (5 atoms): 28 s on 16 vCPUs (Intel Xeon).", "r²SCAN+rVV10 relaxation of a slab in our DFT code, 3 runs (90 to 218 atoms): 266 to 3,444 s each on 16 vCPUs (Intel Xeon).", "r²SCAN+rVV10 single point of a slab in our DFT code (218 atoms): 461 s on 60 vCPUs (Intel Xeon).", "r²SCAN+rVV10 single point of a slab in our DFT code, 2 runs (90 to 128 atoms): 89 to 563 s each on 16 vCPUs (Intel Xeon)."]}